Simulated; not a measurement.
{"formula": "ZrNbIn2", "space_group": "P4/mmm", "property": "orbital make-up of the electronic states", "method": {"name": "r²SCAN, with Löwdin's projections of the states", "program": "our DFT code", "known_error": "In our tests on 61 crystals, our DFT code and VASP agreed within 0.05 eV on a centre and 1 point on a share nine times in ten, but another choice of orbitals often changes a share by 10 to 60% of itself, and typically moves a centre by 0.1 eV, or by 0.3 for an early metal's d and 0.7 for a metal's p."}, "notes": ["Our DFT code projects the states on free atoms' orbitals, made orthogonal by Löwdin's method, and our own script averages over energy, so counts and shares are approximate.", "A shell's centre is the mean energy of the middle 80% of its filled states, over all its element's atoms, and its marks are the means around their 10% and 90% points. Its count includes its share of the bonds, so a formally empty shell has one too.", "Energies are from the Fermi level, and states are counted down to −17 eV. A shell may have gaps between its marks, so its centre is a mean and needn't be a level. Weight in a distant band can pull a mark far out, and the centre too.", "Densities of states are of both spins, and are converged to about 5%, except beside narrow peaks and in dips. Those at the Fermi level are averaged over about 0.1 eV, so beside a steep edge they take in its tail.", "The rest of the states lies in shells that aren't named, such as most elements' outer s, or in no orbital, as between the atoms. Most metals' empty p shells aren't projected on, so their neighbours' counts and shares take in part of that weight.", "These states are calculated without spin–orbit coupling, which would split In 5p."], "values": {"filled_shells": {"Zr 4d": {"electrons_per_atom": 3.1, "centre_eV": -1.84, "lower_mark_eV": -4.9, "upper_mark_eV": -0.4}, "Nb 4d": {"electrons_per_atom": 4.3, "centre_eV": -1.69, "lower_mark_eV": -4.3, "upper_mark_eV": -0.4}, "In 5s": {"electrons_per_atom": 1.0, "centre_eV": -6.44, "lower_mark_eV": -8.8, "upper_mark_eV": -3.1}, "In 5p": {"electrons_per_atom": 2.2, "centre_eV": -3.14, "lower_mark_eV": -7.1, "upper_mark_eV": -1.0}}, "states_at_the_fermi_level_per_eV_per_atom": 0.43, "mean_states_per_eV_per_atom_in_ranges_from_the_fermi_level": {"−1.5 to 0 eV": 0.76, "−0.3 to 0 eV": 0.6, "0 to 0.3 eV": 0.36, "0 to 1.5 eV": 0.65}, "shares_at_the_fermi_level_percent": {"Nb 4d": 49, "Zr 4d": 33, "In 5p": 13, "In 5s": 1, "the rest": 5}, "states_at_the_fermi_level_per_eV_per_atom_of_its_element": {"Zr 4d": 0.57, "Nb 4d": 0.85, "In 5s": 0.009, "In 5p": 0.11}}, "structure": {"cell": {"a": 4.276, "c": 4.508}, "sites": [["Zr", "1a", 0, 0, 0], ["Nb", "1c", 0.5, 0.5, 0], ["In", "2e", 0, 0.5, 0.5]], "relaxed_in": "r²SCAN", "starting_structure": "a calculated one from the Alexandria database"}, "ground_state": {"method": "r²SCAN", "program": "our DFT code", "energy_above_hull_meV_per_atom": 66, "magnetic_order": "none"}, "notes_on_the_results": {"notes": ["Within 1.5 eV of the Fermi level the density of states, per eV and atom and averaged over about 0.1 eV, is highest (1.11) at −1.15 eV. Within 1.5 eV of the Fermi level it is lowest (0.34) at +0.20 eV."]}, "run_times": {"this_property": ["Our DFT code, r²SCAN single point with density of states (4 atoms, 8×8×8 k-mesh, 15×15×15 k-mesh for the density of states): 28 s on 4 vCPUs (Intel Xeon)."]}}